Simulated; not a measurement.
{"formula": "Mn2AlB2", "space_group": "Cmmm", "property": "surface energy and work function", "of": {"face": "(0 1 0)", "termination": "half a plane of Al, with Mn at 1.60 Å beneath it as cut"}, "method": {"name": "r²SCAN on a slab", "program": "dft", "known_error": "In our r²SCAN tests on four faces of Fe and Ni, work functions were 0.25 to 1.0 eV too low, and Fe's mean surface energy matched measurement; other magnets' are untested."}, "notes": ["The slab was started in the crystal's magnetic order, and no other was tried at the face.", "The surface stress is rough: in our test on one face of a metal, it went from 0.8 to 1.9 N/m with the mesh and the thickness.", "The moments are sizes, for each element's outermost atoms, however deep those lie. Each is within a sphere whose radius is about 0.4 of its atom's shortest bond, so a change in that bond at the face changes the value by that alone.", "The cut leaves half of one plane on each side, and a face that ends in a whole plane can have very different values.", "The cut breaks 46.2 Mn–Al (2.62 Å), 11.5 Al–B (2.30 Å) and 5.8 Al–Al (2.92 Å) bonds per nm², for the two new faces together.", "The slab is bare and stoichiometric. A learned potential (PET-OMat) chose its cut and starting positions, from which r²SCAN relaxed it. A reconstruction may have been missed, and no other thickness was tried.", "The remaining notes are on the crystal's structure and ground state.", "r²SCAN can give a metal moments that are too large, or that the real one lacks, and can choose the wrong order."], "values": {"surface_energy_J_per_m2": 1.98, "work_function_eV": 3.99, "tensile_surface_stress_averaged_over_directions_N_per_m": 1.0, "outer_atoms_move_out_from_slab_middle_A": {"Al": -0.01}, "moment_within_spheres_of_topmost_atoms_μB": {"Mn": {"least": 2.46, "greatest": 3.22}}, "their_moment_within_spheres_in_the_crystal_μB": {"Mn": 2.39}}, "structure": {"cell": {"a": 2.965, "b": 11.079, "c": 2.921}, "sites": [["Mn", "4i", 0, 0.1442, 0], ["Al", "2c", 0.5, 0, 0.5], ["B", "4j", 0, 0.2924, 0.5]], "relaxed_in": "r²SCAN", "starting_structure": "a measured one from the Crystallography Open Database", "slab": {"atoms": 40, "thickness_A": 11.1, "surface_cell": {"a": 2.96, "b": 11.68, "gamma": 90.0}}}, "ground_state": {"method": "r²SCAN", "program": "dft", "energy_above_hull_meV_per_atom": 0, "magnetic_order": "antiferromagnetic"}, "notes_on_the_results": {"notes": ["Another cut of this face gives 1.92 J/m², as the mean of its two sides."]}, "run_times": {"this_property": ["The learned potential PET-OMat, first guess at the structure, which DFT may not use (10 atoms): 8 s on 4 vCPUs (AMD EPYC).", "The learned potential PET-OMat, screening and relaxations of candidate slabs, 4 runs: from 38 s (at most 179 atoms, 1 face) to 73 s (at most 96 atoms, 12 faces) on 16 vCPUs (Intel Xeon), summing to 3.5 min.", "r²SCAN relaxation in a fixed cell, 7 runs (spin-polarised, cell with vacuum): from 2.8 min (40 atoms, 49 k-points, 5 steps) to 17 min (80 atoms, 28 k-points, 5 steps) on 16 vCPUs, summing to 54 min.", "r²SCAN single point, 13 runs (spin-polarised): from 57 s (10 atoms, 2,300 k-points) to 16 min (80 atoms, 50 k-points, cell with vacuum) on 16 vCPUs, summing to 48 min.", "Together these used 28 vCPU-hours.", "These runs were for 7 cuts of its faces together."]}}